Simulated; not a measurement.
{"formula": "BaZn3Al4", "space_group": "P4/mmm", "property": "relaxed structure and formation energy", "method": {"name": "r²SCAN", "program": "dft", "known_error": "On alloys and other crystals with few anions or none in our tests, it missed measured formation enthalpies by 0.05 eV per atom and volumes by 1.5% on average. Its competing phases and elements may have used any of our builds. Put on one zero, their energies agreed within 0.13 meV per atom in nine of ten, but about one magnetic run in fifty ended in another state."}, "notes": ["A learned potential took the relaxation's first steps, and DFT finished it. No distortion of lower symmetry was looked for, except any that an order of spins or orbitals brings, so the crystal may be unstable against one.", "The hull is built from a list of measured and predicted phases of these elements, in the same method. Most of those were relaxed by a learned potential and then loosely by DFT, which in a few left the potential's cell as it was.", "The states at the Fermi level are averaged over about 0.1 eV.", "A label such as Zn1 counts that element's sites, in the structure's order.", "The formation energy is relative to bcc Ba, hcp Zn and fcc Al.", "Our list of phases has no other structure of this formula, so none was compared."], "structure": {"cell": {"a": 4.367, "c": 8.472}, "sites": [["Ba", "1a", 0, 0, 0], ["Zn", "1b", 0, 0, 0.5], ["Zn", "2h", 0.5, 0.5, 0.1547], ["Al", "4i", 0, 0.5, 0.3299]], "relaxed_in": "r²SCAN", "before_relaxation": {"source": "a calculated one from the Alexandria database", "space_group": "P4/mmm", "cell": {"a": 4.429, "c": 8.462}, "sites": [["Ba", "1a", 0, 0, 0], ["Zn", "1b", 0, 0, 0.5], ["Zn", "2h", 0.5, 0.5, 0.1556], ["Al", "4i", 0, 0.5, 0.3307]]}}, "values": {"formation_energy_eV_per_atom": -0.184, "energy_above_hull_meV_per_atom": 38, "cohesive_energy_eV_per_atom": 2.79, "band_gap_eV": 0.0, "states_at_fermi_level_per_eV_per_atom": 0.29, "unenhanced_sommerfeld_coefficient_mJ_per_K2_per_mol_of_atoms": 0.69, "density_g_per_cm3": 4.54, "volume_Å3_per_atom": 20.19, "magnetic_order": "none", "dimensions_of_bonding": 3, "is_polar": false, "nearest_neighbours_Å": {"Zn–Al": 2.62, "Zn–Zn": 2.62, "Ba–Zn": 3.35}, "neighbours": {"Ba": "8 Zn at 3.35 Å and 8 Al at 3.55 Å", "Zn1": "8 Al at 2.62 Å [cube]", "Zn2": "1 Zn at 2.62 Å, 4 Al at 2.64 Å and 4 Ba at 3.35 Å", "Al": "4 Zn (2 at 2.62 and 2 at 2.64 Å), 5 Al (1 at 2.88 and 4 at 3.09 Å) and 2 Ba at 3.55 Å"}, "lowest_mixture_of_other_formulas": [{"formula": "BaAl4", "space_group": "I4/mmm", "share_of_atoms": 0.481, "formation_energy_eV_per_atom": -0.28, "structure_is_from": "the Materials Project"}, {"formula": "BaZn13", "space_group": "Fm-3c", "share_of_atoms": 0.404, "formation_energy_eV_per_atom": -0.216, "structure_is_from": "the Materials Project"}, {"formula": "Al", "share_of_atoms": 0.115}], "energy_above_that_mixture_meV_per_atom": 38}, "notes_on_the_results": {"notes": ["No lower state came from starting with parallel spins."]}, "run_times": {"relaxation_and_ground_state": ["The learned potential PET-MAD, first guess at the structure, which DFT may not use (8 atoms): 13 s on 4 vCPUs (Intel Xeon).", "r²SCAN single point, 5 runs (8 atoms): from 6 s (192 k-points, light settings) to 9 s (192 k-points, spin-polarised, light settings) on 4 vCPUs (AMD EPYC), summing to 42 s.", "r²SCAN relaxation (8 atoms, 216 k-points, 5 steps): 10 s on 4 vCPUs (AMD EPYC).", "r²SCAN relaxation (8 atoms, 512 k-points, 5 steps): 9 s on 16 vCPUs (AMD EPYC).", "r²SCAN single point with band energies (8 atoms, 294 k-points, bands at 144 k-points): 11 s on 4 vCPUs (AMD EPYC).", "Together these used 7.5 vCPU-minutes."]}}